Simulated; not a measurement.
{"formula": "FeSbO4", "space_group": "Cmmm", "property": "magnetocrystalline anisotropy and orbital moments", "method": {"name": "r²SCAN with spin–orbit coupling, in the projected form, by second variation", "program": "dft", "known_error": "On insulators with first-row d³ or high-spin d⁵ ions in our tests, it missed the measured anisotropy by up to 0.35 meV per magnetic atom. On eight of those in the DFT code, second variation missed by up to 0.13 meV, which was half of that crystal's measured value, and gave the wrong sign for one with a tiny anisotropy. r²SCAN has no unique form for spins that can tilt. On 60 random magnets with small cells, in the DFT code but with older PAW data and coarser k-meshes, the spin–orbit part in its multicollinear form, which we trust less, differed from the projected form's by a median of 21%, and had the other sign for 6. In the projected form, second variation came within 10% of self-consistent runs for 56 of the 58 of those that had both."}, "notes": ["These values belong to the calculated collinear order, which may well not be the real one, and another order would have others.", "The anisotropy is for 0 K, and includes the dipolar energy. We haven't tested the orbital moments against measurements.", "An element's sites are numbered as they come in the structure.", "The remaining notes are on the crystal's structure and ground state.", "In our tests on oxides, the gap in r²SCAN with a U missed measured ones by 0.5 eV on average, and was about as often too wide as too narrow.", "r²SCAN+U can choose the wrong magnetic order, or give one to a crystal that really has none."], "caution": "Some of these results are doubtful; see the notes after them.", "structure": {"cell": {"a": 6.452, "b": 6.693, "c": 3.091}, "sites": [["Fe", "2a", 0, 0, 0], ["Sb", "2c", 0.5, 0, 0.5], ["O", "4h", 0.1968, 0, 0.5], ["O", "4i", 0, 0.3075, 0]], "relaxed_in": "r²SCAN+U (U = 2.5 eV on Fe)", "starting_structure": "a calculated one from the Materials Project"}, "values": {"anisotropy_constant_MJ_per_m3": 0.27, "anisotropy_energy_meV_per_magnetic_atom": 0.11, "easy_axis": "[1 0.03 0]", "hard_axis": "[−0.03 1 0]", "direction_is_clear_of_the_known_error": false, "orbital_moments_μB": {"spins along [1 0.03 0]": {"Fe": 0.015}, "spins along c": {"Fe": 0.015}}}, "ground_state": {"method": "r²SCAN+U", "program": "dft", "energy_above_hull_meV_per_atom": 0, "magnetic_order": "antiferromagnetic"}, "notes_on_the_results": {"notes": ["In the calculated order, spins are opposed in all of the Fe–Fe pairs at 3.09 Å. The real crystal's pattern can be another.", "Spin–orbit coupling is added to the collinear state by second variation. In r²SCAN the spin moments within atomic spheres are Fe ±3.94, O2 ±0.06 μB. This calculation leaves out the U, so its moments and gap differ from the ground state's. Without spin–orbit coupling, and on a rough k-mesh, the gap is about 1.6 eV.", "The easiest direction comes out as [1 0.03 0]. Spins along c cost 0.114 meV per magnetic atom more, and along [−0.03 1 0], the hardest, 0.260. The barrier between the first two is K = 0.273 MJ/m³. In our tests on insulators semilocal functionals have missed by as much as this K, so which direction is easiest is in some doubt. The order has less symmetry than the crystal, and this is for the domain whose spins are reversed by the shortest step along [1 −1 0] and kept by that along [110].", "In meV per magnetic atom, the energy along c less that along [1 0.03 0] is made of +0.034 from spin–orbit coupling in second variation and +0.080 from the dipolar fields between the atoms (without a sample's shape). Half the change in each element's spin–orbit energy is Fe +0.001, Sb +0.025, O +0.009. That splits what two elements cause together equally between them, and would add up to the first part if second order were exact.", "Orbital moments are means over a site's atoms, projected on orthogonalised (Löwdin) atomic orbitals, in second variation, and positive where parallel to the atom's spin.", "The dipolar part is summed over the spin density of the run without spin–orbit coupling. It leaves out each atom's field on itself, taking an atom to be all the points that lie nearest to it. With touching spheres as the atoms, it would be +0.087 meV per magnetic atom, in place of +0.080.", "In its projected form, r²SCAN sees the spin density only along the direction that is being tested, so a tilt of the spins away from that direction has no exchange field.", "The finest k-mesh has 512 points, with a smearing of 0.05 eV. The directions are compared by their free energies at that smearing. The PAW data and the cutoff, of 594 eV, are the defaults of the DFT code."]}, "run_times": {"this_property": ["r²SCAN single point (12 atoms, 64 k-points, spin-polarised): 9 s on 4 vCPUs (Intel Xeon).", "NumPy and SciPy, dipolar sum over the spin density: 5 s on 4 vCPUs (Intel Xeon).", "r²SCAN single point with force-theorem magnetic anisotropy, continued from the converged state, 2 runs (12 atoms, 64 k-points, spin-polarised): 32 s and 1.8 min (512-point k-mesh for the non-self-consistent bands) on 4 vCPUs (Intel Xeon).", "Together these used 10 vCPU-minutes."]}}